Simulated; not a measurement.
{"formula": "Ta3Sb(PO4)6", "space_group": "R3", "property": "Pockels effect", "method": {"name": "r²SCAN perturbation theory for χ⁽²⁾, the Raman tensors, the Born charges and the vibrations at Γ, in a clamped cell at 0 K and at low optical frequency", "program": "The DFT code, with our own scripts for combining those by Veithen, Gonze and Ghosez's formula", "known_error": "In our tests on ten bulk crystals with gaps over 1.5 eV in r²SCAN, a main entry was typically 16% from the measured one and 0.6 to 1.3 times it, but three or four times off against films of AlN and GaN, and other entries were rougher."}, "notes": ["r is in Voigt's notation, with x along a and z along c. Symmetry gives the entries that aren't listed, and all change sign in the inverted crystal.", "Each largest value is over all polarisations of the light and directions of the field. The field's sense, which isn't given, is the one that makes r positive, and its parts' signs follow that.", "A field E changes the refractive index n by −n³rE/2.", "The values leave out spin–orbit coupling.", "The remaining notes are on the crystal's structure and ground state.", "The gap in r²SCAN is typically 20 to 30% too narrow, by our tests."], "structure": {"cell": {"a": 8.726, "c": 22.379}, "sites": [["Ta", "3a", 0, 0, 0], ["Ta", "3a", 0, 0, 0.2175], ["Ta", "3a", 0, 0, 0.4986], ["Sb", "3a", 0, 0, 0.7191], ["P", "9b", 0.0006, 0.7153, 0.6074], ["P", "9b", 0.0235, 0.2802, 0.1077], ["O", "9b", 0.0204, 0.8249, 0.5507], ["O", "9b", 0.0458, 0.1951, 0.1646], ["O", "9b", 0.0753, 0.2074, 0.0529], ["O", "9b", 0.075, 0.494, 0.4365], ["O", "9b", 0.1501, 0.6848, 0.9294], ["O", "9b", 0.164, 0.4785, 0.1138], ["O", "9b", 0.1738, 0.7316, 0.3259], ["O", "9b", 0.1825, 0.729, 0.619]], "relaxed_in": "r²SCAN", "starting_structure": "a calculated one from the Materials Project"}, "values": {"largest_r_pm_per_V": 2.45, "largest_n3r_pm_per_V": 13.7, "largest_n3r_over_the_permittivity_along_the_field_pm_per_V": 1.28, "of_the_largest_r": {"light_polarised": "along c", "field": "along c", "electrons_part_pm_per_V": 0.7, "ions_part_pm_per_V": 1.75, "clamped_permittivity_along_the_field": 10.8, "vibrations_that_give_most": [{"frequency_cm-1": 77, "part_pm_per_V": 0.63, "kinetic_energy": "79% on O and 13% on P"}, {"frequency_cm-1": 337, "part_pm_per_V": 0.4, "kinetic_energy": "91% on O"}, {"frequency_cm-1": 166, "part_pm_per_V": -0.34, "kinetic_energy": "61% on O, 20% on Ta and 11% on Sb"}]}, "r_pm_per_V": {"r33": -2.45, "r41": 0.66, "r51": -0.43, "r22": 0.37, "r13": -0.31, "r11": -0.29}, "electrons_parts_pm_per_V": {"r33": -0.7, "r41": 0.0, "r51": 0.36, "r22": 0.61, "r13": 0.35, "r11": 0.18}, "ions_parts_pm_per_V": {"r33": -1.75, "r41": 0.66, "r51": -0.79, "r22": -0.25, "r13": -0.66, "r11": -0.47}, "refractive_indices_for_light_polarised": {"across c": 1.808, "along c": 1.776}}, "ground_state": {"method": "r²SCAN", "program": "dft", "energy_above_hull_meV_per_atom": 0, "magnetic_order": "none"}, "notes_on_the_results": {"notes": ["The electrons' response keeps r²SCAN's own gap, which is about 2.7 eV on its k-mesh, though a mesh can miss the band edges. The cell is clamped, as above its acoustic resonances, so the part that a piezoelectric strain adds is left out.", "The product n³r is largest for about the same light and field as r.", "The ratio of n³r to the clamped permittivity along the field is largest for about the same light and field as r."]}, "run_times": {"this_property": ["r²SCAN DFPT Raman tensors and χ⁽²⁾ with their ground state (34 atoms, 3×3×3 k-mesh, further k-points of its own for the field's response): 4.8 min on 16 vCPUs (Intel Xeon).", "r²SCAN DFPT Γ-point phonons, permittivity and Born charges with their ground state (34 atoms, 3×3×3 k-mesh, further k-points of its own for the field's response): 2.8 min on 16 vCPUs (Intel Xeon).", "Together these used 2.0 vCPU-hours."]}}